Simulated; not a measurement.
{"formula": "Am5V2O12", "space_group": "C2/m", "property": "orbital make-up of the electronic states", "method": {"name": "r²SCAN+U (U = 1 eV on V), with Löwdin's projections of the states", "program": "our DFT code", "known_error": "In our tests on eleven compounds of Cr to Ni, VASP's U, which acts on other orbitals than our DFT code's, gave the d states 1 to 9 points more of the valence edge, in one made the lowest empty state another band's, and moved the d states' centre up by up to 0.4 eV and the anion's p down by up to 0.6 in the five where those were compared, while another choice of orbitals often changes a share by 10 to 60% of itself."}, "notes": ["Our DFT code projects the states on free atoms' orbitals, made orthogonal by Löwdin's method, and our own script averages over energy, so counts and shares are approximate.", "A shell's centre is the mean energy of the middle 80% of its filled states, over all its element's atoms, and its marks are the means around their 10% and 90% points. Its count includes its share of the bonds, so a formally empty shell has one too.", "What a shell has below the lowest energy that is counted, as in the 2s bands of N, O and F, is left out, so its count can be short.", "Energies are from the Fermi level, and states are counted down to −12 eV. A shell may have gaps between its marks, so its centre is a mean and needn't be a level. Weight in a distant band can pull a mark far out, and the centre too.", "The U lowers the filled states of the shell that it acts on and raises the empty ones, so these figures depend on its size.", "In reality the 5f states of Am are much changed by spin–orbit coupling and by correlation, which are left out, so their figures are only a rough guide.", "Densities of states are of both spins, and are converged to about 5%, except beside narrow peaks and in dips. Those at the Fermi level are averaged over about 0.1 eV, so beside a steep edge they take in its tail.", "The rest of the states lies in shells that aren't named, such as most elements' outer s, or in no orbital, as between the atoms. Most metals' empty p shells aren't projected on, so their neighbours' counts and shares take in part of that weight.", "The d shell of Am is wide enough to take in part of the neighbours' states, so its weight in the filled states and at the Fermi level can be too high.", "The remaining notes are on the crystal's structure and ground state.", "Nearly all the compounds of Am from which the hull is built are copies of like elements' compounds, so a missing competing phase is likelier than usual.", "A partly filled 5f shell has several states in r²SCAN, and a calculation can end in one that is up to 0.1 eV per atom above the lowest, with another gap and another ranking of the magnetic orders. In our tests against measurement, r²SCAN bound trivalent americium too weakly, by about 0.8 eV for each Am atom, and tetravalent by 0.4. So it can make americium divalent where it really isn't.", "The ground state's moments on americium are the spins alone, without the orbital moments that spin–orbit coupling brings. In trivalent americium, the usual kind, the orbital moment cancels the spin, so americium may really have no moment.", "r²SCAN puts the filled 5f levels of americium too high and the empty ones too low, which can close a gap, and then makes its magnetic order unreliable.", "r²SCAN+U can choose the wrong magnetic order, or give one to a crystal that really has none."], "caution": "The crystal's structure or ground state is in some doubt; see the notes after the results.", "structure": {"cell": {"a": 12.408, "b": 5.866, "c": 7.476, "beta": 107.4}, "sites": [["Am", "2a", 0, 0, 0], ["Am", "4i", 0.3136, 0, 0.1479], ["Am", "4i", 0.3127, 0, 0.6652], ["V", "4h", 0, 0.2326, 0.5], ["O", "4i", 0.0004, 0, 0.6796], ["O", "4i", 0.4993, 0, 0.6799], ["O", "8j", 0.1547, 0.2504, 0.0771], ["O", "8j", 0.1582, 0.2643, 0.579]], "relaxed_in": "r²SCAN+U (U = 1 eV on V)", "starting_structure": "a guess, made by putting other elements into another crystal's structure, with its cell estimated from like compounds, by learned potentials and a fit to DFT's volumes"}, "values": {"filled_shells": {"Am 6d": {"electrons_per_atom": 1.2, "centre_eV": -4.64, "lower_mark_eV": -5.9, "upper_mark_eV": -2.8}, "Am 5f": {"electrons_per_atom": 6.1, "centre_eV": -1.06, "lower_mark_eV": -3.1, "upper_mark_eV": -0.3}, "V 3d": {"electrons_per_atom": 2.9, "centre_eV": -4.0, "lower_mark_eV": -6.1, "upper_mark_eV": -0.7}, "O 2p": {"electrons_per_atom": 4.8, "centre_eV": -4.13, "lower_mark_eV": -5.8, "upper_mark_eV": -2.6}}, "states_at_the_fermi_level_per_eV_per_atom": 0.46, "mean_states_per_eV_per_atom_in_ranges_from_the_fermi_level": {"−1.5 to 0 eV": 1.03, "−0.3 to 0 eV": 0.63, "0 to 0.3 eV": 0.38, "0 to 1.5 eV": 0.35}, "shares_at_the_fermi_level_percent": {"Am 5f": 74, "O 2p": 15, "V 3d": 6, "Am 6d": 2, "the rest": 2}, "states_at_the_fermi_level_per_eV_per_atom_of_its_element": {"Am 6d": 0.04, "Am 5f": 1.3, "V 3d": 0.28, "O 2p": 0.11}}, "ground_state": {"method": "r²SCAN+U", "program": "our DFT code", "energy_above_hull_meV_per_atom": 13, "magnetic_order": "ferrimagnetic", "kind_of_order_is_decided_in_this_method": false}, "notes_on_the_results": {"notes": ["Within 1.5 eV of the Fermi level the density of states, per eV and atom and averaged over about 0.1 eV, is highest (1.80) at −0.75 eV. It stays above half of that from −1.33 to −0.53 eV. Unaveraged, it is under 0.002, as in a gap or a very light band, from about +1.23 to +1.63 eV.", "The remaining notes are on the crystal's structure and ground state.", "The magnetic order is undecided, since the lowest states are too close to rank with confidence.", "The electrons with a U may settle in several states, and this is the lowest that a search found in this cell.", "The crystal comes out as a metal with its U, which suits insulators: a U favours moments, and an order of charges or orbitals that would open a gap can be missed.", "Spin–orbit coupling takes the ground state's density of states at the Fermi level from 0.46 to 0.59 per eV per atom."]}, "run_times": {"this_property": ["Our DFT code, r²SCAN+U single point with density of states (19 atoms, 245 k-points, 1,521-point k-mesh for the density of states, spin-polarised): 12 min on 16 vCPUs (Intel Xeon)."]}}